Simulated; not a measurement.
{"formula": "TlCl4", "space_group": "C2/m", "property": "relaxed structure and formation energy", "method": {"name": "r²SCAN+rVV10", "program": "our DFT code", "known_error": "On layered crystals in our tests, it missed measured formation enthalpies by 0.08 eV per atom and volumes by 1.9% on average. Its competing phases and elements may have used any of our builds. Put on one zero, their energies agreed within 0.13 meV per atom in nine of ten, but about one magnetic run in fifty ended in another state."}, "notes": ["A learned potential took the relaxation's first steps, and DFT finished it. No distortion of lower symmetry was looked for, except any that an order of spins or orbitals brings, so the crystal may be unstable against one.", "The values with spin–orbit coupling rest on a further run, with no atom moved. All the others leave it out. In our tests on six compounds, our DFT code and VASP differed by 0.01 eV per atom on average in the coupling's effect on the formation energy.", "The hull is built from a list of measured and predicted phases of these elements, in the same method. Most of those were relaxed by a learned potential and then loosely by DFT, which in a few left the potential's cell as it was.", "Without spin–orbit coupling, which lowers free atoms of Tl, Pb, Bi and Po, the cohesive energy is too high.", "A label such as Cl1 counts that element's sites, in the structure's order.", "The formation energy is relative to hcp Tl and Cl₂ molecules.", "Our list of phases has no other structure of this formula, so none was compared.", "The gap of a halide in r²SCAN+rVV10 is typically 25 to 35% too narrow, by our tests."], "caution": "Some of these results are doubtful; see the notes after them.", "values": {"formation_energy_eV_per_atom": -0.755, "energy_above_hull_meV_per_atom": 37, "cohesive_energy_eV_per_atom": 2.28, "band_gap_eV": 2.12, "gap_is_direct": false, "least_direct_gap_eV": 2.21, "density_g_per_cm3": 3.57, "volume_Å3_per_atom": 32.24, "magnetic_order": "none", "formation_energy_with_spin_orbit_eV_per_atom": -0.738, "band_gap_with_spin_orbit_eV": 2.13, "least_direct_gap_with_spin_orbit_eV": 2.21, "dimensions_of_bonding": 2, "is_polar": false, "nearest_neighbours_Å": {"Cl–Cl": 1.99, "Tl–Cl": 2.6}, "neighbours": {"Tl": "6 Cl (2 at 2.60 and 4 at 2.61 Å) [TlCl₆ octahedron, angles 86 to 94°]", "Cl1": "2 Tl at 2.61 Å (94° apart)", "Cl2": "1 Cl at 1.99 Å", "Cl3": "2 Tl at 2.60 and 2.61 Å (93° apart)"}, "shortest_distances_of_other_pairs_Å": {"Tl–Tl": 3.79}, "lowest_mixture_of_other_formulas": [{"formula": "TlCl3", "space_group": "C2/m", "share_of_atoms": 0.8, "formation_energy_eV_per_atom": -0.939, "structure_is_from": "the Materials Project"}, {"formula": "Cl2", "space_group": "Cmce", "share_of_atoms": 0.2, "formation_energy_eV_per_atom": -0.207, "structure_is_from": "the Materials Project"}], "energy_above_that_mixture_meV_per_atom": 37}, "structure": {"cell": {"a": 6.582, "b": 11.39, "c": 8.793, "beta": 77.97}, "sites": [["Tl", "4g", 0, 0.1673, 0], ["Cl", "4i", 0.1061, 0, 0.1711], ["Cl", "4i", 0.3517, 0, 0.4913], ["Cl", "8j", 0.1279, 0.3239, 0.1744]], "relaxed_in": "r²SCAN+rVV10", "before_relaxation": {"source": "a calculated one from the Alexandria database", "space_group": "C2/m", "cell": {"a": 6.79, "b": 11.765, "c": 9.951, "beta": 90.04}, "sites": [["Tl", "4g", 0, 0.1682, 0], ["Cl", "4i", 0.1384, 0, 0.1509], ["Cl", "4i", 0.4037, 0, 0.4237], ["Cl", "8j", 0.1837, 0.3193, 0.1521]]}}, "notes_on_the_results": {"notes": ["The crystal's relaxation moved far from the starting structure.", "Through its 6 Cl, Tl shares edges with 3 Tl.", "The strongest bonds, judged by their lengths, form layers and separate Cl₂ groups, and the shortest contact between those is Cl–Cl at 3.53 Å.", "No moments survive from a start with parallel spins.", "The band gap is indirect, from a point near k = (0.32, 0, 0.31) to Γ. The least direct gap lies at Γ. Here k is in the reciprocal axes of the conventional cell."]}, "run_times": {"relaxation_and_ground_state": ["The learned potential PET-MAD, first guess at the structure, which DFT may not use (10 atoms): 20 s on 4 vCPUs (AMD EPYC).", "Our DFT code, r²SCAN+rVV10 single point, 2 runs (10 atoms): 8 s (18 k-points) and 24 s (24 k-points, spin-polarised) on 4 vCPUs (Intel Xeon).", "Our DFT code, r²SCAN+rVV10 relaxation, 3 runs (10 atoms): from 6 s (30 k-points, 2 steps) to 19 s (135 k-points, 2 steps) on 16 vCPUs (Intel Xeon), summing to 40 s.", "Our DFT code, r²SCAN+rVV10 single point with band energies (10 atoms, 30 k-points, bands at 69 k-points): 8 s on 16 vCPUs (Intel Xeon).", "Our DFT code, r²SCAN+rVV10 single point with band energies, 2 runs (10 atoms, 30 k-points): 12 s (bands at 16 k-points) and 13 s (bands at 15 k-points) on 4 vCPUs (Intel Xeon).", "Our DFT code, r²SCAN+rVV10+SOC single point with band energies (10 atoms, 18 k-points, bands at 12 k-points): 8 s on 16 vCPUs (Intel Xeon).", "Together these used 20 vCPU-minutes."]}}